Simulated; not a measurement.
{"formula": "Pd5Au4Zn", "space_group": "P4/mmm", "property": "plasma frequency and Fermi velocity", "method": {"name": "r²SCAN", "program": "The DFT code and BoltzTraP2 26.3.1", "known_error": "In our tests on 28 metals, its plasma frequencies missed the measured ones by 13% in the median and were mostly too high, most of all in the magnets Fe and FeSn, at 1.7 and 2.6 times the measured."}, "notes": ["BoltzTraP2 interpolated the bands from 364 irreducible k-points. The sums over the Fermi surface are at 300 K, without spin–orbit coupling. The plasma frequency is Drude's, unscreened. All electrons are taken to have one mean free path λ, which isn't calculated. Correlations that make electrons heavier are left out."], "structure": {"cell": {"a": 2.9, "c": 18.695}, "sites": [["Pd", "1a", 0, 0, 0], ["Pd", "2g", 0, 0, 0.2071], ["Pd", "2g", 0, 0, 0.4159], ["Au", "2h", 0.5, 0.5, 0.1035], ["Au", "2h", 0.5, 0.5, 0.31], ["Zn", "1d", 0.5, 0.5, 0.5]], "relaxed_in": "r²SCAN", "starting_structure": "a calculated one from the Alexandria database"}, "values": {"plasma_frequency_eV": 6.17, "rms_fermi_velocity_1e5_m_per_s": 7.77, "resistivity_times_mean_free_path_1e-16_ohm_m2": 11.1, "lowest_plasma_frequency_eV": 5.47, "highest_plasma_frequency_eV": 6.49, "resistivity_times_mean_free_path_along_best_axis_1e-16_ohm_m2": 9.53, "resistivity_times_mean_free_path_along_worst_axis_1e-16_ohm_m2": 16.3}, "ground_state": {"method": "r²SCAN", "program": "dft", "energy_above_hull_meV_per_atom": 9, "magnetic_order": "none"}, "notes_on_the_results": {"notes": ["The plasma frequency is 6.49 eV in the ab plane and 5.47 along c, with a root mean square of 6.17. On their own k-mesh, these sums have 0.38 states per eV and atom at the Fermi level.", "The resistivity times λ is 9.53 × 10⁻¹⁶ Ω m² in the ab plane and 16.3 along c, with a harmonic mean of 11.1."]}, "run_times": {"this_property": ["r²SCAN single point with band energies (10 atoms, 392 k-points, bands at 63 k-points): 40 s on 4 vCPUs (Intel Xeon).", "r²SCAN single point with band energies, 4 runs (10 atoms, 392 k-points): from 9 s (bands at 155 k-points) to 20 s (bands at 320 k-points) on 16 vCPUs (AMD EPYC), summing to 65 s.", "BoltzTraP2, band interpolation and Boltzmann transport, 3 runs (10 atoms, 16 bands): from 18 s (63 irreducible k-points) to 19 s (364 irreducible k-points) on 4 vCPUs (AMD EPYC), summing to 55 s.", "Together these used 24 vCPU-minutes."]}}